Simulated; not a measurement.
{"formula": "RbPbSbBr6", "space_group": "P312", "property": "Mössbauer parameters", "of": {"nucleus": "121Sb"}, "method": {"name": "r²SCAN+rVV10", "program": "dft", "known_error": "In our tests its isomer shifts missed 16 measured ones by 0.5 mm/s on average, and its quadrupole couplings missed 83 measured ones of various elements, three of them Sb's, by 10% in the median."}, "notes": ["The parameters are for atoms at rest. Velocities are for the γ ray of 37.13 keV. The coupling is eQVzz, for the ground level's tabulated quadrupole moment Q of −543 mb (Stone, IAEA, INDC(NDS)-0833, 2021).", "The isomer shift is against InSb, from the density at the nucleus by a straight line that is fitted to the measured shifts of 16 sites. In our tests that line put InSb itself at +0.47 mm/s, and not at zero. How well it ranks similar crystals hasn't been tested.", "Spin–orbit coupling is left out, which can move the gradients at and beside Pb and Sb. In our tests it moved some heavy elements' by next to nothing, and Bi's in Bi₂Se₃ by over half.", "The remaining notes are on the crystal's structure and ground state.", "Without spin–orbit coupling, the gap in r²SCAN+rVV10 of a halide of Tl or Pb is typically about 10% too narrow.", "With spin–orbit coupling a gap in r²SCAN+rVV10 is usually too narrow, so it needn't be nearer the real one than the gap without."], "structure": {"cell": {"a": 7.559, "c": 7.058}, "sites": [["Rb", "1a", 0, 0, 0], ["Pb", "1d", "1/3", "2/3", 0.5], ["Sb", "1f", "2/3", "1/3", 0.5], ["Br", "6l", 0.3839, 0.0208, 0.2609]], "relaxed_in": "r²SCAN+rVV10", "starting_structure": "a calculated one from the Alexandria database"}, "values": {"sites": {"Sb": {"isomer_shift_mm_per_s": -9.89, "quadrupole_coupling_mm_per_s": 0.03, "Vzz_1e21_V_per_m2": -0.069, "asymmetry": 0, "Vzz_axis": "along c"}}}, "ground_state": {"method": "r²SCAN+rVV10", "program": "dft", "energy_above_hull_meV_per_atom": 54, "magnetic_order": "none"}, "notes_on_the_results": {"notes": ["By Löwdin's projections, Sb's valence shell holds 1.98 s and 2.08 p electrons, of which the p orbital along the axis of Vzz holds 0.69 electrons, and the two across it 0.69 each on average. These counts move charge from anions to cations, so they compare only between sites with like neighbours, and to about 0.03 electron. In our tests an imbalance of under 0.2 electron followed the gradient poorly. In a few test crystals an s electron was worth about −19 mm/s of shift, and a p electron +1."]}, "run_times": {"this_property": ["r²SCAN+rVV10 single point with electric field gradients (9 atoms, 150 k-points): 26 s on 4 vCPUs (Intel Xeon).", "r²SCAN+rVV10 single point (9 atoms, 150 k-points): 44 s on 4 vCPUs (Intel Xeon).", "Together these used 4.7 vCPU-minutes."]}}